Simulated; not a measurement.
{"formula": "Mg2ZrZn9", "space_group": "R-3m", "property": "electric field gradients and quadrupole couplings", "method": {"name": "r²SCAN", "program": "our DFT code", "known_error": "In our tests on 74 crystals, 83 quadrupole couplings of various elements lay typically 10% from the measured ones, and within 25% four times in five, though small ones can be far off."}, "notes": ["The gradients are for atoms at rest. Vzz is the tensor's principal value of largest size. A coupling is the size of eQVzz/h, for the isotope's tabulated quadrupole moment Q (Stone, IAEA, INDC(NDS)-0833, 2021). A site's number counts its element's sites in the structure's order."], "caution": "Some of these results are doubtful; see the notes after them.", "values": {"sites": {"Mg": {"Vzz_1e21_V_per_m2": -0.17, "asymmetry": 0.0, "isotope": "25Mg", "quadrupole_coupling_size_MHz": 0.804, "highest_NQR_line_MHz": 0.241}, "Zr": {"Vzz_1e21_V_per_m2": 3.18, "asymmetry": 0.0, "isotope": "91Zr", "quadrupole_coupling_size_MHz": 13.6, "highest_NQR_line_MHz": 4.07}, "Zn1": {"Vzz_1e21_V_per_m2": -3.08, "asymmetry": 0.0, "Vzz_axis": "along c", "isotope": "67Zn", "quadrupole_coupling_size_MHz": 9.08, "highest_NQR_line_MHz": 2.72}, "Zn2": {"Vzz_1e21_V_per_m2": -1.29, "asymmetry": 0.0, "Vzz_axis": "along c", "isotope": "67Zn", "quadrupole_coupling_size_MHz": 3.8, "highest_NQR_line_MHz": 1.14}, "Zn3": {"Vzz_1e21_V_per_m2": 1.22, "asymmetry": 0.36, "Vzz_axis": "towards a neighbouring Zn", "isotope": "67Zn", "quadrupole_coupling_size_MHz": 3.59, "highest_NQR_line_MHz": 1.05}}}, "structure": {"cell": {"a": 5.143, "c": 24.642}, "sites": [["Mg", "6c", 0, 0, 0.1401], ["Zr", "3a", 0, 0, 0], ["Zn", "3b", 0, 0, 0.5], ["Zn", "6c", 0, 0, 0.3332], ["Zn", "18h", 0.1648, 0.8352, 0.2497]], "relaxed_in": "r²SCAN", "starting_structure": "a calculated one from the Alexandria database"}, "ground_state": {"method": "r²SCAN", "program": "our DFT code", "energy_above_hull_meV_per_atom": 47, "magnetic_order": "none"}, "repeats": [{"of": "a calculation of field gradients", "report": ["Electric field gradients at Zn, by VASP in r²SCAN, for the crystal at rest. Vzz is the tensor's principal value of largest size, in 10²¹ V/m², and η its asymmetry. C_Q is the size of eQVzz/h, for ⁶⁷Zn, which has spin 5/2 and Q = +122 mb. Every atom is held where it was in our DFT code's calculation of the field gradients.", "Zn1: Vzz = −3.27 along c and η = 0, so ⁶⁷Zn has C_Q = 9.64 MHz and its highest NQR line at 2.89 MHz.", "Zn2: Vzz = −1.62 along c and η = 0, so ⁶⁷Zn has C_Q = 4.78 MHz and its highest NQR line at 1.43 MHz.", "Zn3: Vzz = +1.19 towards a neighbouring Zn and η = 0.91, so ⁶⁷Zn has C_Q = 3.50 MHz and its highest NQR line at 0.940 MHz.", "Of these sites Zn1 counts, since its gradient is the largest.", "Vzz at other sites: Mg −0.18, Zr +3.16.", "In our tests in r²SCAN, gradients of over 10²¹ V/m² differed between the two codes by 2.5% in the median, and by 14% or more at one site in ten.", "The number of sites follows from the structure, which the repeat holds, so it isn't checked."]}], "notes_on_the_results": {"notes": ["At Mg and Zr, a coarser mesh of k-points may change the gradient by up to a quarter, or by 0.04 × 10²¹ V/m² where it is small."]}, "run_times": {"this_property": ["Our DFT code, r²SCAN single point with electric field gradients (12 atoms, 1,323 k-points): 17 s on 16 vCPUs (AMD EPYC).", "Our DFT code, r²SCAN single point with electric field gradients (12 atoms, 500 k-points): 22 s on 4 vCPUs (AMD EPYC).", "Together these used 6.0 vCPU-minutes."]}}